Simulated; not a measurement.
{"property": "adsorption energy", "adsorbate": "phenol", "adsorbate_name": "phenol", "adsorbate_formula": "C6H6O", "surface": "bare α-Al₂O₃(0001)", "series": ["Adsorption of water and the alcohols, ROH, on bare α-Al₂O₃(0001), changing the group R", "Adsorption of substituted benzenes on bare α-Al₂O₃(0001), changing the substituent", "Adsorption of phenol on bare oxides, changing the oxide", "Adsorption of phenol on α-Al₂O₃(0001), changing how the surface is ended"], "definition": "The energy of the slab with one adsorbate, less those of the relaxed clean slab and the free adsorbate, so that a negative one means binding. It has no zero-point, thermal or spin–orbit term.", "method": "Plane-wave PAW DFT, with a dipole correction and Gaussian smearing of 0.01 eV, extrapolated to none. r²SCAN+rVV10 relaxed the slabs at a cutoff of 570 eV with the Γ point. rev-vdW-DF2, RPBE-D3, HSE06-D3 and ωB97M-V are self-consistent single points on those structures, at 510 eV (570 for ωB97M-V). D3 is the dftd3 library's, with zero damping for RPBE and Becke–Johnson damping for HSE06. The free adsorbate is in a box, at Γ, relaxed from a conformer that the learned potential OrbMol chose. The DFT code's cutoffs are the middle of a smooth edge, and its single points have its search for lower electronic states. The slab's runs have no spin, and that with the adsorbate was tested for a magnetic state.", "slab": "The slab was cut from the bulk crystal, with 4 Al–O₃–Al layers, of which the lowest is held. Its back is bare and relaxed. Its cell has 56 Al and 84 O, and one adsorbate on one side, which is 0.73 per nm².", "search": "The learned potential PET-MAD with D3 and another learned potential proposed poses from 240 starts and 64 further moves. DFT took a few steps in 10 trials, and went on to relax 4. The search was for the whole molecule, and didn't look for its reactions, whose products may lie much lower. Starts were put in contact, so a barrier may lie between the gas and a structure here.", "known_errors": "Against 25 measured energies of small molecules on bare MgO, TiO₂ and ZnO, r²SCAN+rVV10 passed our check. It missed them by 0.12 eV on average (20% of their mean), always binding too strongly, and changes between like cases by 0.08 eV (23%). The other methods' errors in the energies were 9% in rev-vdW-DF2, 17% in RPBE-D3, 24% in HSE06-D3 and 19% in ωB97M-V. In 76 adsorptions of molecules on silicon and, less often, its oxide and nitride, mostly weak ones, the mean differences from our values corrected to CCSD(T) were 8% (0.05 eV) for r²SCAN+rVV10, 10% for rev-vdW-DF2, 12% for ωB97M-V, 15% for RPBE-D3 and 17% for HSE06-D3. In 70 random cases, two searches that were at least as thorough as this one differed by over 0.05 eV in five (by up to 1.2 eV, or about 50%), and in a sixth only one of them found a minimum with the molecule whole. So a lower structure is missed in a few per cent or more. In 25 cases, 1.3 to 2 times the area moved the energy by 0.02 eV on average (1%), and 0.19 at most. In 27 cases on nine crystalline faces, a slab half as thick again moved it by 0.01 eV on average (1%) and 0.08 at most, but on rutile TiO₂(110) the thickness moved it by up to 0.3 eV (12%).", "adsorption_energy_eV": {"r²SCAN+rVV10": -1.79, "rev-vdW-DF2": -1.54, "RPBE-D3": -1.5, "HSE06-D3": -1.88, "ωB97M-V": -1.86}, "agreement": "The 5 functionals agree on the sign. They span 0.38 eV, or 21% of r²SCAN+rVV10's value.", "log10_of_the_desorption_rate_per_s": {"about": "Only an estimate, which takes the binding energy for the barrier. Its prefactor of 1e16 per second is assumed, and could be off by two or three powers of ten. Each 0.1 eV of error in the energy is about another, and r²SCAN+rVV10 mostly binds too strongly, so the true rate is probably higher, and may lie outside the range. A reaction may come first.", "150 °C": {"r²SCAN+rVV10": -5, "range_over_the_functionals": [-6, -2]}, "300 °C": {"r²SCAN+rVV10": 0, "range_over_the_functionals": [-1, 3]}}, "in_r²SCAN+rVV10": {"geometry": {"about": "A bond here is a distance within 0.4 Å of the sum of two covalent radii, or 0.3 Å with H.", "binding": "Its O is bonded to 1 Al of the surface.", "bonds_to_the_surface": {"adsorbate O (which had bonds to 1 C and 1 H) to surface Al (which had bonds to 3 O)": {"ang": [2.01], "bond_index_ICOBI": [0.31]}}, "height_of_its_lowest_O_over_the_outermost_Al_and_O_ang": 2.32, "its_most_changed_bonds_free_and_adsorbed_ang": {"C–O": [[1.364, 1.411]], "C–C": [[1.391, 1.404], [1.389, 1.402], [1.392, 1.384], [1.392, 1.384]]}, "angles_free_and_adsorbed_deg": {"at its bonded O": [[108.9], [108.1]]}, "largest_move_in_the_slab_but_for_H_ang": {"Al": 0.27}, "shortest_distance_to_its_periodic_images_ang": 7.0}, "parts_of_the_energy_eV": {"straining_the_slab": 0.46, "straining_the_adsorbate": 0.11, "joining_the_two_in_those_shapes": -2.36}, "rVV10's_term_within_the_whole_eV": -0.48, "bader_charges_e": {"net_on_the_adsorbate's_atoms": 0.02, "at_its_closest_bonds_before_and_after": {"adsorbate O (which had bonds to 1 C and 1 H)": [-1.15, -1.23], "surface Al (which had bonds to 3 O)": [2.55, 2.57]}}, "dipole_of_the_free_adsorbate_debye": 1.26, "shift_of_the_vacuum_level_on_adsorption_eV": -0.65, "other_relaxed_structures": [{"binding": "Its O is bonded to 1 Al of the surface.", "closest_bonds": ["adsorbate O (which had bonds to 1 C and 1 H) to surface Al (which had bonds to 3 O), 2.03 Å"], "energy_from_the_same_zero_eV": -1.72}], "structure": {"about": "In Å, from the slab's nearest atom, with z along the outward normal.", "cell_ang": [[12.576, 0.0, 0.0], [-6.288, 10.891, 0.0], [0.0, 0.0, 28.0]], "adsorbate": ["O -0.16 -0.40 1.96", "C 0.19 -1.74 2.23", "C 1.54 -2.03 2.30", "C 1.92 -3.36 2.38", "C 0.95 -4.37 2.40", "C -0.41 -4.03 2.39", "C -0.80 -2.70 2.30", "H -1.11 -0.30 2.11", "H 2.27 -1.24 2.20", "H 2.97 -3.62 2.38", "H 1.25 -5.41 2.51", "H -1.17 -4.81 2.38", "H -1.84 -2.43 2.20"], "nearest_atoms_of_the_slab": ["Al 0.00 0.00 0.00", "Al 0.89 -4.63 0.02", "O -1.28 -1.04 -0.43", "O 1.55 -0.58 -0.41", "O -2.02 -3.68 -0.40", "O 3.17 -2.61 -0.39", "O 0.62 -3.01 -0.45", "O -0.38 -5.70 -0.38", "O -0.28 1.64 -0.38", "O 2.43 -5.23 -0.38", "Al -3.61 -3.10 -0.50", "O -2.92 0.98 -0.36", "Al 4.48 -1.54 -0.41", "O -3.87 -1.43 -0.39", "O 4.20 0.13 -0.39", "O -2.97 -6.10 -0.38", "Al -0.89 -2.58 -1.28", "O 5.08 -4.55 -0.38", "O 1.51 -7.65 -0.37", "Al 3.55 -4.14 -1.25", "Al 1.77 -2.07 -1.55"]}}, "orbital_levels_from_the_vacuum_eV": {"about": "A thin slab's edges differ from a thick crystal's, and may be those of either face. An empty level within 1.2 eV of the vacuum is left out.", "r²SCAN+rVV10": {"clean_slab_over_the_whole_zone": {"highest_filled": -6.63, "lowest_empty": -1.29}, "free_adsorbate": {"highest_filled": -5.7}, "with_the_adsorbate_on_the_mesh": {"highest_filled": -5.94, "lowest_empty": -1.98, "shares_of_those_on_the_adsorbate": [0.01, 0.91]}}, "HSE06": {"clean_slab_over_the_whole_zone": {"highest_filled": -7.37}, "free_adsorbate": {"highest_filled": -6.21}, "with_the_adsorbate_on_the_mesh": {"highest_filled": -6.69, "lowest_empty": -1.64, "shares_of_those_on_the_adsorbate": [0.0, 0.9]}}}, "runs_below": "They are those on the slab with its adsorbate, and any that ran out of memory. The references' had like inputs, and are left out with their warnings. The first steps were stopped after six on purpose, which the DFT code can call a failure.", "run_times": ["relaxations with a learned potential, and not DFT (153 atoms): 54 s on one shared H100.", "search for poses with the learned potential PET-MAD-S 1.6.0 and D3 (153 atoms): 1,249 s on 16 vCPUs (AMD EPYC).", "r²SCAN+rVV10 first steps from several poses in the DFT code, 3 runs (153 atoms): 193 to 469 s each on 8 vCPUs (AMD EPYC).", "r²SCAN+rVV10 relaxation, 4 runs (153 atoms): 122 to 376 s each on 8 vCPUs (AMD EPYC).", "r²SCAN+rVV10 single point, 2 runs (153 atoms): 224 to 273 s each on 8 vCPUs (AMD EPYC).", "rev-vdW-DF2 and RPBE single points (153 atoms): 32 s on 8 vCPUs (AMD EPYC).", "HSE06 single point (153 atoms): 14 s on one H200.", "ωB97M-V single point (153 atoms): 17 s on one H200."]}